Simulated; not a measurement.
{"formula": "Ca4Nb2O9", "space_group": "P2_1/c", "property": "Seebeck coefficient against doping and temperature", "of": {"carriers": "electrons"}, "method": {"name": "Boltzmann equation at a constant relaxation time, on r²SCAN's bands with spin–orbit coupling", "program": "The DFT code and BoltzTraP2 26.3.1", "known_error": "In our only tests with gaps over 1 eV in r²SCAN, on three oxides and TiCoSb, whose gaps reach 2.2 eV, it fell short of all 14 measured coefficients, typically by a third. Our checks add no k-points between the lines that a note describes, so a value can occasionally be off by several times what they show, above all where many bands cross near an edge, as in a supercell."}, "notes": ["Each mass is that of one parabolic band with as many electrons and the same conductivity or Seebeck coefficient.", "The values without an axis are for grains of all orientations side by side. In so low a symmetry the axes are the conductivity's principal ones, which are found anew at each doping and temperature.", "While one sign of carrier conducts, the coefficient depends on how the relaxation time changes with energy, and not on its length. The second set of values has scattering in proportion to the density of states, which in doped crystals missed measurements by more, nearly always falling short, and sometimes had the wrong sign.", "The highest power factor is sought among the dopings of 10¹⁷ to 10²¹ per cm³ that give the coefficient the carriers' own sign, and leave the Fermi level within 0.5 eV of the gap.", "Doping only moves the Fermi level in the static crystal's bands, which is crude at 10²¹ per cm³. Phonon drag and polarons are left out, and whether the crystal can be so doped or so heated isn't calculated.", "The remaining notes are on the crystal's structure and ground state.", "In a wide-gap oxide of Ti, V, Nb, Ta, Mo or W, the gap in r²SCAN is typically 0 to 15% below the measured edge of absorption, by our tests."], "values": {"net_doping_per_cm3": [1e+18, 1e+19, 1e+20, 1e+21], "seebeck_coefficient_microvolt_per_K": {"300 K": [-582, -387, -218, -92], "600 K": [-712, -514, -320, -140], "900 K": [-759, -560, -363, -170]}, "seebeck_coefficient_with_scattering_by_density_of_states_microvolt_per_K": {"300 K": [-475, -279, -102, -34], "600 K": [-603, -406, -215, -69], "900 K": [-676, -477, -282, -108]}, "seebeck_coefficient_by_axis_microvolt_per_K": {"best conducting": {"300 K": [-595, -400, -229, -97], "600 K": [-716, -518, -323, -138], "900 K": [-756, -557, -359, -163]}, "second": {"300 K": [-571, -376, -208, -92], "600 K": [-714, -516, -323, -152], "900 K": [-773, -574, -378, -190]}, "third": {"300 K": [-568, -373, -206, -79], "600 K": [-698, -500, -307, -129], "900 K": [-748, -549, -352, -161]}}, "conductivity_over_relaxation_time_1e18_per_ohm_m_s": {"300 K": [0.017, 0.17, 1.6, 12], "600 K": [0.012, 0.12, 1.1, 9.5], "900 K": [0.0088, 0.088, 0.87, 7.5]}, "conductivity_over_relaxation_time_by_axis_1e18_per_ohm_m_s": {"best conducting": {"300 K": [0.024, 0.24, 2.3, 19], "600 K": [0.018, 0.18, 1.7, 15], "900 K": [0.013, 0.13, 1.3, 11]}, "second": {"300 K": [0.015, 0.15, 1.3, 9.1], "600 K": [0.0098, 0.097, 0.94, 7.8], "900 K": [0.0076, 0.076, 0.75, 6.7]}, "third": {"300 K": [0.013, 0.13, 1.1, 7.7], "600 K": [0.0079, 0.079, 0.76, 5.8], "900 K": [0.0056, 0.056, 0.55, 4.5]}}, "fermi_level_above_the_conduction_band_bottom_eV": {"300 K": [-0.1, -0.04, 0.03, 0.13], "600 K": [-0.29, -0.17, -0.05, 0.1], "900 K": [-0.5, -0.32, -0.14, 0.06]}, "conductivity_mass_in_electron_masses": {"300 K": [1.6, 1.7, 1.8, 2.4], "600 K": [2.4, 2.4, 2.5, 3.0], "900 K": [3.2, 3.2, 3.2, 3.7]}, "seebeck_mass_in_electron_masses": {"300 K": [2.0, 2.0, 2.4, 3.3], "600 K": [2.7, 2.7, 2.8, 2.8], "900 K": [2.6, 2.6, 2.6, 2.5]}, "highest_power_factor_over_relaxation_time_1e10_W_per_m_K2_s": {"300 K": 12, "600 K": 20, "900 K": 22}, "doping_at_that_power_factor_per_cm3": {"300 K": 6e+20, "600 K": 7e+20, "900 K": 8e+20}, "seebeck_coefficient_at_that_power_factor_microvolt_per_K": {"300 K": -127, "600 K": -172, "900 K": -186}, "gap_of_these_bands_eV": 3.89}, "structure": {"cell": {"a": 9.82, "b": 5.522, "c": 17.049, "beta": 123.98}, "sites": [["Ca", "2a", 0, 0, 0], ["Ca", "2d", 0.5, 0, 0.5], ["Ca", "4e", 0.0449, 0.0204, 0.3917], ["Ca", "4e", 0.2865, 0.5022, 0.7705], ["Ca", "4e", 0.3776, 0.0165, 0.0738], ["Nb", "4e", 0.1768, 0.5103, 0.3371], ["Nb", "4e", 0.3301, 0.5082, 0.1621], ["O", "4e", 0.0474, 0.7005, 0.7502], ["O", "4e", 0.1244, 0.616, 0.4246], ["O", "4e", 0.1714, 0.1699, 0.5515], ["O", "4e", 0.1995, 0.7019, 0.6291], ["O", "4e", 0.2232, 0.0926, 0.7342], ["O", "4e", 0.2636, 0.2096, 0.4026], ["O", "4e", 0.3798, 0.6778, 0.3989], ["O", "4e", 0.4435, 0.6183, 0.1066], ["O", "4e", 0.479, 0.2133, 0.2175]], "relaxed_in": "r²SCAN", "starting_structure": "a calculated one from the Materials Project"}, "ground_state": {"method": "r²SCAN", "program": "dft", "energy_above_hull_meV_per_atom": 0, "magnetic_order": "none"}, "notes_on_the_results": {"notes": ["The bands have a gap of 3.89 eV, against a gap of 3.90 eV without spin–orbit coupling.", "The sums count the calculated bands' states within 1.2 eV of the band edges, with BoltzTraP2's limit on the Fermi function's argument (fd._FD_XMAX) set to 60. For the second set, our script finds the mean squared velocity at each energy in bins of 0.005 meV, on up to eight randomly shifted k-meshes.", "BoltzTraP2 interpolated the bands from 490 k-points that symmetry leaves distinct, and misses further points near the edges by about 2 meV. The crystal's lattice planes lie up to 14.1 Å apart, so each k-point near a band edge was put on a line of 16 across the zone, at right angles to those planes. As a check, the sums were repeated with lines of half as many, and with a Fourier series that is smoother from one line to the next, each time with other random shifts. That changes the given tables of Seebeck coefficients and conductivities by 5% or less, with a coefficient's size taken as at least 86 μV/K and at most 500."]}, "run_times": {"this_property": ["r²SCAN+SOC single point with band energies, 3 runs (60 atoms, 16 k-points): from 2.0 min (bands at 21 k-points) to 4.0 min (bands at 54 k-points) on 16 vCPUs (AMD EPYC), summing to 9.4 min.", "r²SCAN+SOC single point with band energies, 5 runs (60 atoms, 16 k-points): from 7.4 min (bands at 81 k-points) to 22 min (bands at 80 k-points) on 16 vCPUs (Intel Xeon), summing to 65 min.", "BoltzTraP2, band interpolation and Boltzmann transport, 3 runs (60 atoms, 64 bands): from 36 s (250 irreducible k-points) to 52 s (490 irreducible k-points) on 4 vCPUs (AMD EPYC), summing to 2.3 min.", "Together these used 20 vCPU-hours."]}}